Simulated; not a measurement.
{"formula": "ZnAuF6", "space_group": "P2_1/c", "property": "magnetic ground state among collinear orders", "method": {"name": "r²SCAN", "program": "dft", "known_error": "On insulators without a U in our tests, it told rightly whether a magnet has a net moment or is an antiferromagnet in 124 of 135, missed measured ordered moments by 0.4 μB on average, and gave an order to 9 of 22 that really have none. Its competing phases and elements may have used one too. Put on one zero, their energies agreed within 0.13 meV per atom in nine of ten, but about one magnetic run in fifty ended in another state."}, "notes": ["The moments are spins alone, and a site's is that within a sphere whose radius is about 0.4 of its atom's shortest bond.", "A label such as F1 counts that element's sites, in the structure's order.", "The values with spin–orbit coupling rest on a further run, with no atom moved and the spins started along c. All the others leave it out."], "caution": "Some of these results are doubtful; see the notes after them.", "structure": {"cell": {"a": 5.245, "b": 5.422, "c": 9.04, "beta": 123.32}, "sites": [["Zn", "2a", 0, 0, 0], ["Au", "2d", 0.5, 0, 0.5], ["F", "4e", 0.0963, 0.2009, 0.4319], ["F", "4e", 0.2749, 0.6915, 0.4404], ["F", "4e", 0.3783, 0.0433, 0.2552]], "relaxed_in": "r²SCAN", "starting_structure": "a calculated one from the Alexandria database"}, "values": {"magnetic_order": "antiferromagnetic", "kind_of_order_is_decided_in_this_method": true, "net_moment_μB_per_formula_unit": 0.0, "site_moments_μB": {"Au": [0.41, -0.41], "F1": [0.18, -0.18]}, "with_spin_orbit": {"sizes_of_spin_moments_μB": {"Au": 0.4, "F": {"from": 0.01, "to": 0.17}}}, "without_it_on_the_same_k_points": {"sizes_of_spin_moments_μB": {"Au": 0.41, "F": {"from": 0.01, "to": 0.18}}}, "list_of_orders": [{"order": "spins opposed in none of the Au–Au pairs at 5.24 Å, half at 5.27 Å and 2/3 at 5.41 Å", "energy_meV_per_magnetic_atom": -3.4}, {"order": "the ground state's order (spins opposed in all of the Au–Au pairs at 5.24 Å, half at 5.27 Å and 2/3 at 5.41 Å)", "energy_meV_per_magnetic_atom": -3.3}, {"order": "spins opposed in all of the Au–Au pairs at 5.24 Å, none at 5.27 Å and 2/3 at 5.41 Å", "energy_meV_per_magnetic_atom": -2.6}, {"order": "spins opposed in all of the Au–Au pairs at 5.24 Å, half at 5.27 Å and 1/3 at 5.41 Å", "energy_meV_per_magnetic_atom": -2.0}, {"order": "parallel spins", "energy_meV_per_magnetic_atom": 0}]}, "ground_state": {"method": "r²SCAN", "program": "dft", "energy_above_hull_meV_per_atom": 55}, "notes_on_the_results": {"notes": ["By their coarse meshes of k-points, the list's energies can be several meV off.", "Spins are opposed in all of the Au–Au pairs at 5.24 Å and in half at 5.27 Å. The spins form alternating (1 1 −1) layers, 3.8 Å apart.", "This is the lowest state found from nine collinear starts. The list's distances and energies, per Au, are from rougher runs with fewer k-points, on the structure relaxed from parallel spins. With the full k-points, and relaxed only where that promised a gain, this state lies 3.3 meV per Au below parallel spins. Relaxing this order promised next to no gain, so its structure is the one to which the parallel start relaxed. The order that is lowest in the list has no final run to set against this one, so the pattern of the opposed spins is in doubt. The list leaves out further states, from −1.1 up.", "Without a U, the gap in r²SCAN of a compound with moments on an open d shell can be several times too narrow."]}}